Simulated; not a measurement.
{"formula": "Zn2Sn2As3N", "space_group": "C2", "property": "point defect", "of": {"defect": "Ni on Sn's site"}, "method": {"name": "r²SCAN supercell at one k-point, searched from several starting structures in PBEsol, corrected for its size, and set against HSE06's band edges", "program": "VASP 6.6.1, with our DFT code for the band edges and the permittivity, and pydefect 0.10.1 for the correction", "known_error": "Twenty-nine levels of Ti to Cu, nearly all in tetrahedral semiconductors, were 0.2 eV from measured ones on average, but both in gaps of over 3.5 eV were 0.8 too high; formation energies were 0.5 eV off for Schottky and Frenkel pairs, nearly all in halides, and a like calculation of neutral oxygen vacancies was 0.8 eV off; those tests had no host whose gap r²SCAN closes."}, "notes": ["Charges from +2 to −4 were calculated, in a supercell of 48 atoms whose images lie 10.5 Å apart. There, at one mean-value k-point, away from Γ, VASP relaxed 34 defect structures with PBEsol, and then, with r²SCAN, the best at each charge that the defect held. A relaxation stops, often at its first step in the second functional, once it is predicted to gain under 4 meV more in the first or 8 meV in the second, and that gain is counted. One that runs out of steps may have up to 50 meV left. The size correction (after Kumagai and Oba) uses a static permittivity of 16 to 21 by axis, from our DFT code's perturbation theory with r²SCAN. That functional gives this crystal next to no gap, so the permittivity is a rough one, from a coarse k-mesh that avoids the points of high symmetry.", "Only the nearest neighbours are listed, so longer bonds may be left out.", "The values leave out spin–orbit coupling."], "caution": "Some of these results are doubtful; see the notes after them.", "structure": {"cell": {"a": 12.356, "b": 5.621, "c": 5.576, "beta": 116.45}, "sites": [["Zn", "4c", 0.1066, 0, 0.8103], ["Sn", "4c", 0.1169, 0.4271, 0.3949], ["As", "2a", 0, 0.7284, 0], ["As", "4c", 0.2488, 0.7098, 0.7829], ["N", "2b", 0, 0.2142, 0.5]], "relaxed_in": "r²SCAN", "starting_structure": "a calculated one from the Open Quantum Materials Database"}, "values": {"host_band_gap_eV": 0.28, "stable_charges": [0, -1], "transition_levels": [{"charges": "0/-1", "above_valence_band_eV": 0.15, "below_conduction_band_eV": 0.14}], "formation_energy_with_fermi_level_at_valence_band_top_eV": {"0": 2.46, "-1": 2.61, "-2": 3.4}, "formation_energy_with_fermi_level_in_mid_gap_eV": 2.46, "growth_for_these_energies": {"chemical_potentials_from_elements_at_0_K_eV": {"Ni": -0.93, "Sn": 0.0}, "in_equilibrium_with": ["the phases into which the crystal would decompose, in its place", "elemental Sn", "solid ZnSnAs₂ from the Materials Project", "solid ZnSnN₂ from the Materials Project", "solid Zn₃As₂ from the Materials Project", "solid Ni₂Zn₁₁ from the Materials Project"]}, "unpaired_electrons": {"0": 2, "-1": null}}, "ground_state": {"method": "r²SCAN", "program": "our DFT code", "energy_above_hull_meV_per_atom": 92, "magnetic_order": "none"}, "notes_on_the_results": {"notes": ["Aligned by the mean electrostatic potential, HSE06's valence-band top lies 0.20 eV below r²SCAN's, and its conduction-band bottom 0.08 eV above r²SCAN's, whose gap is 0.00 eV with the supercell's settings. Since its bands meet or nearly do, r²SCAN's edges needn't be the same states as HSE06's, so whatever rests on them is rough. Unless it is said below, a deep level stays put while those edges move, so its depth changes by that edge's shift.", "At a charge of 0 the hole has a wide orbital made of the band's own states, so that hole's energy is counted from the valence-band top, and moves with it from r²SCAN to HSE06.", "At a charge of −1, with three unpaired electrons and 54% of the atoms' spin on one Ni, it has 1 N at 1.92 Å and 3 As at 2.37 to 2.40 Å, where Sn had 1 N at 2.15 Å and 3 As at 2.59 to 2.64 Å. At a charge of 0, with two unpaired electrons and 59% of the atoms' spin on one Ni, it has 1 N at 1.91 Å and 3 As at 2.35 to 2.39 Å, where Sn had 1 N at 2.15 Å and 3 As at 2.59 to 2.64 Å.", "By these energies the crystal can't form from N₂ at 1000 K and 1 bar (−1.03 eV for N), so, of the growths that its competing phases allow, the one that needs the least of that gas is taken, whether or not it is the best. These energies put the crystal 92 meV per atom above its competing phases of other formulas, so it is taken as level with them, which narrows the chemical potentials' range or fixes them.", "Where Ni has a partly filled d or f shell, its levels are less sure, since r²SCAN misplaces such a shell. The spin isn't settled, since with one unpaired electron the charge of −1 lies only about 0.01 eV higher than with three.", "With the Fermi level at the valence-band top, the formation energy is 2.69 eV at a charge of +2, 2.47 eV at +1, 4.89 eV at −3 and 6.90 eV at −4. By these runs those charges are never stable, and in a larger cell the defect may not keep them.", "No growth is in equilibrium with so unstable a crystal. Its own atoms' chemical potentials are on average 0.09 eV higher than those that are used, and one element's may be many times that, which would shift the formation energies, but not the levels.", "The remaining notes are on the crystal's structure and ground state.", "The ground state's bands, in r²SCAN, touch or overlap only slightly, and that functional can close a real gap."]}, "run_times": {"this_property": ["Our DFT code, r²SCAN single point (8 atoms, 48 k-points): 9 s on 4 vCPUs (Intel Xeon Platinum 8488C).", "Our DFT code, HSE06 single point with band energies, 3 runs (8 atoms, 5×5×5 k-mesh): from 2.7 min (bands at 2 k-points) to 3.3 min (bands at 5 k-points) on 16 vCPUs (AMD EPYC), summing to 9.0 min.", "Our DFT code, r²SCAN single point with band energies (8 atoms, 135 k-points, bands at 4 k-points): 19 s on 4 vCPUs (Intel Xeon Platinum 8488C).", "Our DFT code, r²SCAN DFPT permittivity and Born charges with their ground state (8 atoms, 48 k-points): 7.2 min on 4 vCPUs (AMD EPYC).", "Our DFT code, r²SCAN DFPT Γ-point phonons with their ground state (8 atoms, 48 k-points): 38 min on 4 vCPUs (Intel Xeon 6975P-C).", "pydefect, finite-size charge corrections, 37 runs: 2 to 3 s each on 4 vCPUs (AMD EPYC), summing to 92 s.", "Its runs, timed or not, include those on the perfect crystal, and any on an element, but not those behind its hull of competing phases."]}}